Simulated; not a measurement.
{"formula": "Cd4Te3Se", "space_group": "P-43m", "property": "vacancy", "of": {"defect": "Cd vacancy", "charge": 0}, "method": {"name": "r²SCAN+rVV10 supercell, relaxed in a fixed cell", "program": "dft", "known_error": "In 25 pure metals the vacancy's energy was 0.3 eV from the measured one on average and up to 1.1 eV off, and five vacancies other than O's in compounds with a gap were 0.2 to 1.1 eV too low; no alloy or metallic compound was checked, and of magnetic compounds only two oxides, whose O vacancies were 0.3 and 0.9 eV too high."}, "notes": ["It is in a supercell of 64 atoms that repeats every 12.8 Å.", "In the compound the chemical potential of Cd is at most its element's, and wherever it is lower, the vacancy costs less by as much.", "A hybrid might put the form with bonded anions lowest, since a functional without exact exchange favours holes that are spread out. HSE with 34.5% exact exchange and spin–orbit coupling puts the Te–Te pair of CdTe's Cd vacancy 0.52 eV under the tetrahedral form (Kavanagh et al., arXiv:2103.00984).", "This functional tends to spread holes that may really be localised, with a distortion and a deep level, and no starting structure was made to localise a single one.", "Only the neutral defect was calculated, though in a crystal with a gap a charged one may cost less.", "The values leave out spin–orbit coupling.", "The remaining notes are on the crystal's structure and ground state.", "Without spin–orbit coupling, a narrow gap in r²SCAN+rVV10 of a compound of Sb, Te, Hg or Tl can be too wide as well as too narrow.", "With spin–orbit coupling a gap in r²SCAN+rVV10 is usually too narrow, so it needn't be nearer the real one than the gap without."], "caution": "Some of these results are doubtful; see the notes after them.", "values": {"formation_energy_with_its_atom_put_in_its_element_eV": 2.9, "the_same_with_no_atom_moved_eV": 3.27, "element_as": "hcp Cd (space group P6_3/mmc)", "change_of_net_moment_muB": null}, "structure": {"cell": {"a": 6.414}, "sites": [["Cd", "4e", 0.2409, 0.2409, 0.2409], ["Te", "3c", 0, 0.5, 0.5], ["Se", "1a", 0, 0, 0]], "relaxed_in": "r²SCAN+rVV10", "starting_structure": "an ordered model of a disordered alloy, made by putting other elements into a structure from the Materials Project or the Crystallography Open Database and relaxing it with the learned potential PET-OMat"}, "ground_state": {"method": "r²SCAN+rVV10", "program": "dft", "energy_above_hull_meV_per_atom": 11, "magnetic_order": "none"}, "notes_on_the_results": {"notes": ["Relaxing moves the nearest atoms: 1 Se by 0.15 Å inwards; 3 Te by 0.33 Å inwards.", "It has a moment of 0.63 μB. This cell's electrons don't divide between the spins in whole numbers, as a lone defect's would, so its moment is unsure. The crystal's gap in r²SCAN+rVV10 is 1.02 eV, and the vacancy leaves 2.0 holes in the valence band or near it. Electrons or holes crowd the band of so small a cell, and an estimate of that, 0.07 eV, has been taken off the energy.", "A learned potential (PET-OMat) gave DFT its first guess, and found no other low minimum by pushing the atoms around this vacancy. From the undistorted crystal, DFT reached the same energy. Two further starting structures for DFT had a new bond between two of the vacancy's anions. Those gave no clearly lower form. Also relaxed: the same site from a starting structure with bonded anions, 0.04 eV higher (its largest move is Te's 0.86 Å and its shortest new contact is Te–Te at 2.82 Å); the same site from a starting structure with bonded anions, 0.40 eV higher (its largest move is Te's 1.00 Å and its shortest new contact is Se–Te at 2.61 Å)."]}, "run_times": {"this_property": ["The learned potential PET-OMat, relaxations of a supercell with a vacancy (63 atoms, 1 defect position): 31 s on 16 vCPUs (AMD EPYC).", "r²SCAN+rVV10 relaxation in a fixed cell, 5 runs (4 k-points): from 36 s (64 atoms, 4 steps) to 66 s (63 atoms, 5 steps) on 16 vCPUs (AMD EPYC), summing to 3.9 min.", "r²SCAN+rVV10 relaxation in a fixed cell (63 atoms, 4 k-points, 6 steps): 5 s on one H100 GPU.", "r²SCAN+rVV10 relaxation in a fixed cell (63 atoms, 4 k-points, 7 steps): 3.2 min on 4 vCPUs (Intel Xeon 6975P-C).", "r²SCAN+rVV10 single point, 7 runs (63 atoms): from 33 s (4 k-points, spin-polarised) to 3.4 min (3×3×3 k-mesh, spin-polarised) on 16 vCPUs (AMD EPYC), summing to 9.7 min.", "r²SCAN+rVV10 single point, 6 runs: from 10 s (8 atoms, 32 k-points) to 6.3 min (63 atoms, 4 k-points, spin-polarised) on 4 vCPUs, summing to 14 min.", "Together these used 4.9 vCPU-hours and 5 s of an H100.", "Its runs, timed or not, include those on the perfect crystal, but not any shared ones behind its element's energy."]}}